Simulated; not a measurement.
{"formula": "InSb", "space_group": "P6_3mc", "property": "Seebeck coefficient against doping and temperature", "of": {"carriers": "holes"}, "method": {"name": "Boltzmann equation at a constant relaxation time, on r²SCAN's bands with spin–orbit coupling and without rVV10", "program": "The DFT code and BoltzTraP2 26.3.1", "known_error": "In our tests on six undoped semimetals at 300 K, it had the wrong sign in four, and missed the measured coefficients by 9 to 177 μV/K. In later tests with the DFT code on ScAs and WSi₂, whose bands overlap by over 1 eV, it had the right signs, and missed their small coefficients by up to 7 μV/K. In our tests on 18 doped crystals with gaps under 1 eV in r²SCAN, it missed 76 measured coefficients by 24 μV/K in the median, and nine in ten by under 100."}, "notes": ["BoltzTraP2 interpolated the bands from 61 k-points that symmetry leaves distinct, and misses further points near the edges by about 5 meV.", "The undoped values hang on the gap, and the coefficient above all on the assumption that electrons and holes have the same relaxation time.", "Each mass is that of one parabolic band with as many holes and the same conductivity or Seebeck coefficient. Those are of the holes alone, and count the undoped crystal's own among them.", "The values without an axis are for grains of all orientations side by side.", "While one sign of carrier conducts, the coefficient depends on how the relaxation time changes with energy, and not on its length. The second set of values has scattering in proportion to the density of states, which in doped crystals missed measurements by more, nearly always falling short, and sometimes had the wrong sign.", "Doping only moves the Fermi level in the static crystal's bands, which is crude at 10²¹ per cm³. Phonon drag and polarons are left out, and whether the crystal can be so doped or so heated isn't calculated.", "The remaining notes are on the crystal's structure and ground state.", "A real form can lie above another if it is made at high pressure or temperature. DFT can also misrank two forms, as r²SCAN puts rutile above anatase, and hcp Co above bcc.", "With spin–orbit coupling a gap in r²SCAN+rVV10 is usually too narrow, so it needn't be nearer the real one than the gap without."], "caution": "Some of these results are doubtful; see the notes after them.", "values": {"net_doping_per_cm3": [1e+18, 1e+19, 1e+20, 1e+21], "seebeck_coefficient_microvolt_per_K": {"300 K": [47, 154, 75, null], "600 K": [-58, 150, 132, null], "900 K": [-89, 41, 171, null]}, "seebeck_coefficient_with_scattering_by_density_of_states_microvolt_per_K": {"300 K": [-117, -153, 37, null], "600 K": [-56, -126, -44, null], "900 K": [-35, -75, -123, null]}, "seebeck_coefficient_by_axis_microvolt_per_K": {"a": {"300 K": [53, 152, 70, null], "600 K": [-50, 150, 127, null], "900 K": [-97, 38, 166, null]}, "c": {"300 K": [30, 161, 87, null], "600 K": [-76, 149, 145, null], "900 K": [-70, 48, 181, null]}}, "conductivity_over_relaxation_time_1e18_per_ohm_m_s": {"300 K": [0.24, 0.77, 5.2, null], "600 K": [0.78, 0.84, 5.2, null], "900 K": [1.6, 1.4, 5.1, null]}, "conductivity_over_relaxation_time_by_axis_1e18_per_ohm_m_s": {"a": {"300 K": [0.27, 0.88, 5.6, null], "600 K": [0.81, 0.92, 5.5, null], "900 K": [1.7, 1.5, 5.3, null]}, "c": {"300 K": [0.18, 0.54, 4.5, null], "600 K": [0.7, 0.68, 4.6, null], "900 K": [1.4, 1.2, 4.6, null]}}, "undoped_seebeck_coefficient_microvolt_per_K": {"300 K": -78, "600 K": -82, "900 K": -101}, "undoped_seebeck_coefficient_with_scattering_by_density_of_states_microvolt_per_K": {"300 K": -67, "600 K": -43, "900 K": -30}, "undoped_seebeck_coefficient_by_axis_microvolt_per_K": {"a": {"300 K": -72, "600 K": -76, "900 K": -110}, "c": {"300 K": -94, "600 K": -96, "900 K": -80}}, "undoped_conductivity_over_relaxation_time_1e18_per_ohm_m_s": {"300 K": 0.31, "600 K": 0.89, "900 K": 1.7}, "undoped_conductivity_over_relaxation_time_by_axis_1e18_per_ohm_m_s": {"a": {"300 K": 0.34, "600 K": 0.92, "900 K": 1.8}, "c": {"300 K": 0.25, "600 K": 0.82, "900 K": 1.5}}, "undoped_carriers_of_each_sign_per_cm3": {"300 K": 2.8e+17, "600 K": 1.3e+18, "900 K": 4e+18}, "fermi_level_below_the_valence_band_top_eV": {"300 K": [-0.02, 0.05, 0.18, null], "600 K": [-0.1, -0.01, 0.16, null], "900 K": [-0.15, -0.08, 0.13, null]}, "conductivity_mass_in_electron_masses": {"300 K": [0.27, 0.37, 0.54, null], "600 K": [0.44, 0.46, 0.55, null], "900 K": [0.51, 0.52, 0.56, null]}, "seebeck_mass_in_electron_masses": {"300 K": [0.24, 0.33, 0.56, null], "600 K": [0.41, 0.44, 0.56, null], "900 K": [0.51, 0.52, 0.58, null]}, "highest_power_factor_over_relaxation_time_1e10_W_per_m_K2_s": {"300 K": 3.0, "600 K": 9.4, "900 K": 18}, "doping_at_that_power_factor_per_cm3": {"300 K": 9e+19, "600 K": 2e+20, "900 K": 8e+20}, "seebeck_coefficient_at_that_power_factor_microvolt_per_K": {"300 K": 81, "600 K": 110, "900 K": 75}, "with_a_coefficient_of_at_least_100_microvolt_per_K": {"highest_power_factor_over_relaxation_time_1e10_W_per_m_K2_s": {"300 K": 2.8, "900 K": 18}, "doping_at_that_power_factor_per_cm3": {"300 K": 5e+19, "900 K": 4e+20}, "seebeck_coefficient_at_that_power_factor_microvolt_per_K": {"300 K": 101, "900 K": 102}}, "gap_of_these_bands_eV": 0.0}, "structure": {"cell": {"a": 4.597, "c": 7.575}, "sites": [["In", "2b", "1/3", "2/3", 0], ["Sb", "2b", "1/3", "2/3", 0.3737]], "relaxed_in": "r²SCAN+rVV10", "starting_structure": "a calculated one from the Materials Project"}, "ground_state": {"method": "r²SCAN+rVV10", "program": "dft", "energy_above_hull_meV_per_atom": 9, "magnetic_order": "none"}, "notes_on_the_results": {"notes": ["The undoped crystal's own electrons and holes change the coefficient by 10 μV/K or more up to 10¹⁹ per cm³ at 300 K, up to 10¹⁹ at 600 K and up to 10¹⁹ at 900 K, and the second set's often at heavier doping and lower temperature too. Those values, of which some even have their sign reversed, hang on the gap, and on giving electrons and holes the same relaxation time. r²SCAN can close a real gap. HSE06 gives these bands a gap of 0.12 eV.", "The bands have next to no gap or overlap, against a gap of 0.14 eV without spin–orbit coupling. A narrow gap or an overlap can change much with the method, and these results with it.", "Within 0.3 eV of their top, the valence bands have maxima at a point near k = (0, 0, 0.04) (2 valleys). Here k is in the reciprocal axes of the conventional cell. Valleys with a barrier of under 15 meV between them count as one.", "A null Seebeck coefficient at one doping is where the Fermi level would lie over 0.5 eV beyond the gap, which wasn't calculated.", "The highest power factor is sought among the dopings of 10¹⁷ to 10²¹ per cm³ that give the coefficient the carriers' own sign, and leave the Fermi level within 0.5 eV of the gap. At 900 K it is still rising at one of those limits. At 300 and 900 K its coefficient is under 100 μV/K in size, so the carriers' own conduction of heat would leave a poor thermoelectric.", "The remaining notes are on the crystal's structure and ground state.", "The crystal lies 9 meV per atom above another structure of this formula, a measured one (COD 9008853) in space group F-43m.", "In r²SCAN+rVV10, a gap as narrow as this crystal's is often half the real one, or less."]}, "run_times": {"this_property": ["r²SCAN single point, 2 runs (4 atoms): 12 s (75 k-points) and 14 s (320 k-points) on 4 vCPUs (Intel Xeon).", "r²SCAN single point with band energies, 2 runs (4 atoms, 196 k-points): 13 s (bands at 3 k-points) and 25 s (bands at 90 k-points) on 4 vCPUs (Intel Xeon).", "r²SCAN+SOC single point with band energies, 4 runs (4 atoms, 196 k-points): from 17 s (bands at 9 k-points) to 32 s (bands at 44 k-points) on 4 vCPUs, summing to 91 s.", "BoltzTraP2, band interpolation and Boltzmann transport (4 atoms, 12 bands, 61 irreducible k-points): 11 s on 4 vCPUs (AMD EPYC).", "BoltzTraP2, band interpolation and search for valleys (4 atoms, 12 bands, 61 irreducible k-points): 9 s on 4 vCPUs (AMD EPYC).", "Together these used 12 vCPU-minutes."]}}